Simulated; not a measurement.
{"formula": "SrAg2Ga2", "space_group": "P4/nmm", "property": "optical response and colour of a metal", "method": {"name": "r²SCAN", "program": "dft", "known_error": "In our tests on 21 metals, its reflectance near 633 nm missed the measured one by 4 percentage points in the median, but by 19 to 28 in copper, TiN and AuAl₂, and in an earlier test by 38 in VN."}, "notes": ["The spectrum is that of independent particles, without local fields or spin–orbit coupling. The free electrons' damping isn't calculated, but taken as 0.1 eV. The transitions between bands are smeared by 0.1 eV, and their lifetimes, which would smooth peaks and dips, are left out.", "A reflectance is a flat surface's at normal incidence, and the colour is that of its mirror reflection in daylight. They and ε are means over polarisations. The film is free-standing and has that mean ε, and the sunlight is AM1.5G. The sphere is far smaller than the wavelength, and a value for a range is a mean over photon energy.", "r²SCAN puts the filled d bands of Ag too high, so any transitions from them begin too low, in a true metal by some tenths of an eV.", "The lowest plasmon is taken as the first energy at which ε₁ rises through zero with an ε₂ under 2, or under 5 if that zero is sharp. The strongest peak of energy loss can lie far higher. Over 8 eV ε₁ often grazes zero, so the plasmon can be many eV wide, and another zero could have counted. Its energy hasn't been tested against measurement."], "caution": "The crystal's structure or ground state is in some doubt; see the notes after the results.", "structure": {"origin_choice": 2, "cell": {"a": 4.49, "c": 10.832}, "sites": [["Sr", "2c", 0.25, 0.25, 0.251], ["Ag", "2a", 0.75, 0.25, 0], ["Ag", "2c", 0.25, 0.25, 0.6322], ["Ga", "2b", 0.75, 0.25, 0.5], ["Ga", "2c", 0.25, 0.25, 0.8738]], "relaxed_in": "r²SCAN", "starting_structure": "a calculated one from the Alexandria database"}, "values": {"unscreened_plasma_energy_of_free_electrons_eV": 5.41, "least_unscreened_plasma_energy_over_polarisations_eV": 3.74, "polarisation_of_plasmon_and_onset": "across c", "lowest_plasmon_eV": 10.32, "interband_onset_eV": null, "reflectance_percent": {"450 nm": 68, "550 nm": 75, "633 nm": 76, "650 nm": 76}, "permittivity_at_633_nm": {"ε1": -16, "ε2": 12}, "interband_ε2": {"0.5 eV": 85, "0.75 eV": 38, "1 eV": 36, "1.25 eV": 27, "1.5 eV": 23, "2 eV": 11, "3 eV": 4.0, "5 eV": 4.4}, "plasmonic_quality_−ε1/ε2_at_633_nm": 1.3, "colour_CIELAB": {"L*": 89, "a*": -2, "b*": 5, "C*": 6}, "sunlight_absorbed_by_an_opaque_piece_percent": 26, "daylight_through_a_10_nm_film_percent": 35, "width_of_hyperbolic_range_eV": 0.0, "absorption_of_a_small_sphere_in_water_um2_per_um3": {"400 to 700 nm": 31, "700 to 1350 nm": 3.6}, "mean_interband_ε2_from_800_to_2500_nm": 37}, "ground_state": {"method": "r²SCAN", "program": "dft", "energy_above_hull_meV_per_atom": 52, "magnetic_order": "none"}, "notes_on_the_results": {"notes": ["The free electrons' plasma energy is 5.41 eV (6.1 across c and 3.7 along c). The plasmon is given for light polarised across c, where the crystal conducts best. With the transitions between bands, the lowest plasmon lies at 10.32 eV, where that polarisation's ε₁ rises through zero and ε₂, with the free electrons' part, is 1.2.", "Up to 8 eV, the mean ε₂ of the transitions between bands has a local peak of 5.9 at 4.3 eV. For light polarised across c, the ε₂ of the transitions between bands is already over 1 at 0.3 eV, the lowest energy that is looked at, so no onset is given. A clear window, in which it stays under 1 just above the plasmon, is looked for only where the plasmon lies under 5 eV.", "Between 0.5 and 5 eV, a small sphere of it in water absorbs with its most prominent peak at 3.28 eV, where its cross-section for each volume is 82 μm² per μm³ and ε is −3.6 + 3.8i for the polarisation that absorbs most. The sphere's plasmon needs ε₁ near −3.5 and a small ε₂.", "From 3.36 eV to 4.38 eV, ε₁ is negative for one polarisation and positive for another. But to count as hyperbolic it has to be larger in size than ε₂ in both, and no such range is 0.05 eV wide. Within that stretch it comes nearest at 3.73 eV, where ε is −1.4 + 4.6i across c and 1.4 + 4.5i along c.", "The remaining notes are on the crystal's structure and ground state.", "Another structure of this formula, one from OQMD in space group I4/mmm, lies 29 meV per atom below the crystal."]}, "run_times": {"this_property": ["r²SCAN single point with independent-particle optics (10 atoms, 294 k-points, 147-point k-mesh for the optics, 150 bands, k·p interpolation between the k-points): 99 s on 4 vCPUs (Intel Xeon)."]}}